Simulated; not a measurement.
{"formula": "Rb2MgAt4", "space_group": "I4/mmm", "property": "point defect", "of": {"defect": "Mg vacancy"}, "method": {"name": "r²SCAN+rVV10 supercell at one k-point, searched from several starting structures in PBEsol, corrected for its size, and set against HSE06's band edges", "program": "VASP 6.6.1, with our DFT code for the band edges and the permittivity, and pydefect 0.10.1 for the correction", "known_error": "This sort of defect wasn't checked systematically, but donors' levels deeper than 0.1 eV were 0.4 eV from measured ones on average, and anion vacancies' 0.6 eV; formation energies were 0.5 eV off for Schottky and Frenkel pairs, nearly all in halides, and a like calculation of neutral oxygen vacancies was 0.8 eV off."}, "notes": ["Charges from +4 to −2 were calculated, in a supercell of 56 atoms whose images lie 11.9 Å apart. There, at one mean-value k-point, away from Γ, VASP relaxed 31 defect structures with PBEsol, and then, with r²SCAN+rVV10, the best at each charge that the defect held. A relaxation stops, often at its first step in the second functional, once it is predicted to gain under 4 meV more in the first or 8 meV in the second, and that gain is counted. One that runs out of steps may have up to 50 meV left. The size correction (after Kumagai and Oba) uses a static permittivity of 6.6 to 13.3 by axis.", "The band edges are HSE06's, by our DFT code, 2.6 eV apart. Aligned by the mean electrostatic potential, HSE06's valence-band top lies 0.32 eV below r²SCAN+rVV10's, and its conduction-band bottom 0.04 eV below r²SCAN+rVV10's, whose gap is 2.34 eV with the supercell's settings. These values leave out spin–orbit coupling, which narrows the ground state's gap by 0.63 eV. Unless it is said below, a deep level stays put while those edges move, so its depth changes by that edge's shift.", "Only the nearest neighbours are listed, so longer bonds may be left out.", "The remaining notes are on the crystal's structure and ground state.", "Nearly all the compounds of At from which the hull is built are copies of like elements' compounds, so a missing competing phase is likelier than usual.", "Spin–orbit coupling, left out unless a result names it, is strong in At. In our r²SCAN tests it raised four astatides' formation energies by 0.2 eV per At atom, lowered KAtF₄'s by as much, and narrowed the astatides' gaps by up to 0.9 eV.", "The gap in r²SCAN+rVV10 is typically 20 to 30% too narrow, by our tests.", "With spin–orbit coupling a gap in r²SCAN+rVV10 is usually too narrow, so it needn't be nearer the real one than the gap without."], "caution": "Some of these results are doubtful; see the notes after them.", "values": {"stable_charges": null, "transition_levels": null, "formation_energy_with_fermi_level_at_valence_band_top_eV": null, "formation_energy_with_fermi_level_in_mid_gap_eV": null}, "structure": {"cell": {"a": 5.93, "c": 18.498}, "sites": [["Rb", "4e", 0, 0, 0.362], ["Mg", "2a", 0, 0, 0], ["At", "4c", 0, 0.5, 0], ["At", "4e", 0, 0, 0.1631]], "relaxed_in": "r²SCAN+rVV10", "starting_structure": "a guess, made by putting other elements into another crystal's structure, with its cell estimated from like compounds, by learned potentials and a fit to DFT's volumes"}, "ground_state": {"method": "r²SCAN+rVV10", "program": "our DFT code", "energy_above_hull_meV_per_atom": 46, "magnetic_order": "none"}, "notes_on_the_results": {"notes": ["The defect's levels aren't settled, since at a charge of +4, +3, +2 and +1 the whole cell rearranged. Started from the same rearrangement, the perfect supercell falls by 0.29 eV in PBEsol, so at the search's rough settings the crystal itself isn't stable.", "The study goes on without counting those runs of the defect, so none of the numbers below is settled. That leaves no calculated state at a charge of +4 and +3, though one there may be stable. It may lie far lower, so any formation energy below may be far too high, and any charge beyond those that were calculated is a guess. Started from the distortion around one of the defect's states, the perfect supercell falls by 0.30 eV in PBEsol, and each state's energy may hold a gain of that kind. As the Fermi level rises through the gap, the defect's charge goes from +1 to 0, then −2. (+1/0) lies 0.37 eV above the valence-band top and 2.25 eV below the conduction-band bottom. (0/−2) lies 0.98 eV above the valence-band top and 1.64 eV below the conduction-band bottom. It takes more than one electron at once (negative U), and there the charge −1 lies 0.15 eV higher.", "At a charge of −2, its 6 nearest At (at first 2.96 to 3.02 Å away) move about 0.1 Å outwards. At a charge of 0, one At atom nearby moves 1.8 Å, and then has 1 At at 3.10 Å and 2 Rb at 3.61 Å, while one other At atom moves 1.8 Å, and 3 atoms have between them formed 2 At–At bonds of 3.10 Å. At a charge of +1, with one unpaired electron and 60% of the atoms' spin on three At, one At atom nearby moves 1.7 Å, and then has 1 At at 3.10 Å and 2 Rb at 3.67 Å, while 2 other At atoms move 0.9 to 1.7 Å, and 3 atoms have between them formed 2 At–At bonds of 3.10 Å.", "Formation energy, not settled: 0.01 eV with the Fermi level in mid-gap (0.30 eV at the valence-band top and −2.61 eV at the conduction-band bottom), under the conditions of growth that favour the defect most, with a chemical potential, counted from the element at 0 K, of −2.73 eV for Mg, in equilibrium with solid RbAt (structure by analogy), solid MgAt₂ (structure by analogy) and solid RbAt₃ (structure by analogy). Under the conditions that favour it least, it costs 2.73 eV more. Where the energy is below zero, the defect would form until it had moved the Fermi level. These energies put the crystal 46 meV per atom above its competing phases of other formulas, so it is taken as level with them, which narrows the chemical potentials' range or fixes them.", "At a charge of 0 the defect can capture an electron from the conduction-band bottom, which frees 1.49 eV. Its luminescence isn't settled, since its levels aren't, so these numbers are only for information. The atoms then rearrange, by 47.8 amu^½ Å in mass-weighted distance, and give 1.67 eV to phonons, which is more than that, so it gives off no light. Of that relaxation, 0.17 eV is the correction for the cell's size, mostly for the ions' polarisation beyond it. The motion and its forces are only those within the cell. An atom moves by 1.5 Å or more, so that distance is too long if a like site lies nearer. By the forces that set off that motion, the phonons' mean energy is 7 meV, and so the Huang–Rhys factor is 252. The two states' parabolas cross 0.00 eV up, which is the classical barrier to capture without light. Any error in HSE06's gap passes into these energies. This capture is at the level (0/−1), 1.13 eV above the valence-band top and 1.49 eV below the conduction-band bottom. That isn't among the levels above, since the state at a charge of −1 misses being stable by 0.15 eV where it comes nearest. In that state, with one unpaired electron, its 6 nearest At (at first 2.96 to 3.02 Å away) move about 0.05 Å outwards.", "At a charge of +4, +3, +2, +1 and 0 at least one starting structure didn't settle, or rearranged the whole cell, and is left out. At a charge of 0 or above, the vacancy's holes can bond the anions around it in many ways. So further starting structures brought those anions together, or moved one towards the empty site. The most promising new structures, if any, were also relaxed in r²SCAN+rVV10, and count where it finds them clearly lower. A still lower one isn't ruled out. Not every starting structure settled in the search for a distortion that traps a hole at a charge of −2, so a lower state at a charge of −1 may have been missed.", "These further numbers aren't settled. States at a charge of +4, +2 and +1 aren't counted, since the whole cell rearranged. If they are counted, then by r²SCAN+rVV10's own states, at +4, +2, +1, 0, −1 and −2, (+4/+2) lies 0.33 eV above the valence-band top, (+2/0) lies 0.77 eV above the valence-band top and the uncounted state at a charge of +1 misses being stable by 0.16 eV. A rearranged cell's energy may include the 0.29 eV that the perfect supercell gains too.", "The remaining notes are on the crystal's structure and ground state.", "Another structure of this formula, one built by analogy with a form of Rb₂ZnI₄, in space group P2_1/m, lies 42 meV per atom below the crystal."]}, "run_times": {"this_property": ["Our DFT code, r²SCAN single point, 2 runs (7 atoms): 4 s (32 k-points) and 11 s (147 k-points) on 4 vCPUs (AMD EPYC).", "Our DFT code, r²SCAN single point with band energies, 3 runs (7 atoms): from 7 s (32 k-points, bands at 14 k-points) to 16 s (32 k-points, bands at 40 k-points) on 4 vCPUs (AMD EPYC), summing to 36 s.", "Our DFT code, HSE06 single point with band energies (7 atoms, 32 k-points, bands at 1 k-point): 11 min on 16 vCPUs (AMD EPYC).", "Our DFT code, r²SCAN DFPT Γ-point phonons, permittivity and Born charges with their ground state (7 atoms, 75 k-points, 144-point k-mesh for the field's response in a reduced basis): 7.2 min on 16 vCPUs (AMD EPYC).", "Our DFT code, r²SCAN DFPT Γ-point phonons with their ground state (7 atoms, 200 k-points): 8.5 min on 16 vCPUs (AMD EPYC).", "pydefect, finite-size charge corrections, 37 runs: 2 to 6 s each on 4 vCPUs, summing to 97 s.", "Its runs, timed or not, include those on the perfect crystal, and any on an element, but not those behind its hull of competing phases."]}}